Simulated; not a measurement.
{"formula": "TiMnP", "space_group": "P-62m", "property": "electric field gradients and quadrupole couplings", "method": {"name": "r²SCAN", "program": "dft", "known_error": "In our tests on 74 crystals, none a known magnet or with a U, 83 quadrupole couplings lay typically 10% from the measured ones, but small ones can be far off, and in four salts with nearly degenerate d orbitals Fe's Mössbauer splittings were mostly 1.6 to 3 times too large."}, "notes": ["The gradients are for atoms at rest. Vzz is the tensor's principal value of largest size. A coupling is the size of eQVzz/h, for the isotope's tabulated quadrupole moment Q (Stone, IAEA, INDC(NDS)-0833, 2021). A site's number counts its element's sites in the structure's order.", "The remaining notes are on the crystal's structure and ground state.", "r²SCAN can give a metal moments that are too large, or that the real one lacks, and can choose the wrong order."], "caution": "Some of these results are doubtful; see the notes after them.", "structure": {"cell": {"a": 6.261, "c": 3.424}, "sites": [["Ti", "3f", 0.411, 0, 0], ["Mn", "3g", 0.7501, 0, 0.5], ["P", "1a", 0, 0, 0], ["P", "2d", "1/3", "2/3", 0.5]], "relaxed_in": "r²SCAN", "starting_structure": "a calculated one from the Materials Project"}, "values": {"sites": {"Ti": {"Vzz_1e21_V_per_m2": -2.09, "asymmetry": 0.54, "isotope": "49Ti", "quadrupole_coupling_size_MHz": 12.5, "highest_NQR_line_MHz": 2.59}, "Mn": {"Vzz_1e21_V_per_m2": -0.82, "asymmetry": 0.02, "Vzz_axis": "at right angles to c", "isotope": "55Mn", "quadrupole_coupling_size_MHz": 6.55, "highest_NQR_line_MHz": 1.96}, "P1": {"Vzz_1e21_V_per_m2": -1.26, "asymmetry": 0.34}, "P2": {"Vzz_1e21_V_per_m2": -1.27, "asymmetry": 0.23}}}, "ground_state": {"method": "r²SCAN", "program": "dft", "energy_above_hull_meV_per_atom": 34, "magnetic_order": "ferrimagnetic"}, "notes_on_the_results": {"notes": ["Among the atoms of Mn, Vzz lies along 3 different directions.", "By Löwdin's projections, Mn's d orbitals hold 5.96 electrons, and dxy + dx²−y² − (dxz + dyz)/2 − dz² is −0.01, with z along the axis of Vzz. These counts move charge from anions to cations, so they compare only between sites with like neighbours, and to about 0.03 electron. A positive imbalance makes Vzz more positive, but uneven p orbitals, which aren't counted, often outweigh it.", "At Ti, P1 and P2, a coarser mesh of k-points may change the gradient by up to a quarter, or by 0.04 × 10²¹ V/m² where it is small.", "The gradients are those of the magnetic state, whose order, uneven filling of the orbitals or slight distortion can give a site a gradient or an asymmetry that the structure's symmetry forbids. Where it makes a site's atoms differ, the largest is given. Vzz runs from −0.82 to −0.28 at Mn and from −2.09 to −1.75 at Ti. An NQR line leaves out the hyperfine field of that order, which would split it.", "The remaining notes are on the crystal's structure and ground state.", "The crystal lies 34 meV per atom above another structure of this formula, one built by analogy with a form of TiVP, in space group Pnma.", "A non-collinear magnetic order, of which none was calculated, is likely to be lower.", "In its magnetic order, a distortion shifts atoms by up to 0.01 Å, which is averaged out in the structure that is given."]}, "run_times": {"this_property": ["r²SCAN single point with electric field gradients, 2 runs (9 atoms, spin-polarised): 1.8 min (1,664 k-points) and 3.7 min (3,600 k-points) on 16 vCPUs (AMD EPYC).", "r²SCAN single point (9 atoms, 896 k-points, spin-polarised): 66 s on 16 vCPUs (AMD EPYC).", "Together these used 1.8 vCPU-hours."]}}